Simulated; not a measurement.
{"formula": "Sr2InNbO6", "space_group": "P2_1/c", "property": "point defect", "of": {"defect": "In vacancy"}, "method": {"name": "r²SCAN supercell at one k-point, searched from several starting structures in PBEsol, corrected for its size, and set against HSE06's band edges", "program": "VASP 6.6.1, with our DFT code for the band edges and the permittivity, and pydefect 0.10.1 for the correction", "known_error": "This sort of defect wasn't checked systematically, but donors' levels deeper than 0.1 eV were 0.4 eV from measured ones on average, and anion vacancies' 0.6 eV; formation energies were 0.5 eV off for Schottky and Frenkel pairs, nearly all in halides, and a like calculation of neutral oxygen vacancies was 0.8 eV off."}, "notes": ["Charges from +3 to −3 were calculated, in a supercell of 80 atoms whose images lie 11.5 Å apart. There, at one mean-value k-point, away from Γ, VASP relaxed 48 defect structures with PBEsol, and then, with r²SCAN, the best at each charge that the defect held. A relaxation stops, often at its first step in the second functional, once it is predicted to gain under 4 meV more in the first or 8 meV in the second, and that gain is counted. One that runs out of steps may have up to 50 meV left. The size correction (after Kumagai and Oba) uses a static permittivity of 23 to 26 by axis.", "At a charge of −1 or above, the vacancy's holes can bond the anions around it in many ways. So further starting structures brought those anions together, or moved one towards the empty site. The most promising new structures, if any, were also relaxed in r²SCAN, and count where it finds them clearly lower. A still lower one isn't ruled out.", "The remaining notes are on the crystal's structure and ground state.", "In a wide-gap oxide of Ti, V, Nb, Ta, Mo or W, the gap in r²SCAN is typically 0 to 15% below the measured edge of absorption, by our tests."], "caution": "Some of these results are doubtful; see the notes after them.", "structure": {"cell": {"a": 5.734, "b": 5.769, "c": 9.947, "beta": 125.29}, "sites": [["Sr", "4e", 0.2435, 0.0303, 0.7496], ["In", "2a", 0, 0, 0], ["Nb", "2d", 0.5, 0, 0.5], ["O", "4e", 0.1909, 0.206, 0.4646], ["O", "4e", 0.2579, 0.7257, 0.4623], ["O", "4e", 0.33, 0.0162, 0.2605]], "relaxed_in": "r²SCAN", "starting_structure": "a measured one from the Crystallography Open Database"}, "values": {"host_band_gap_eV": 5.28, "stable_charges": null, "transition_levels": [{"charges": "+3/+2", "above_valence_band_eV": 1.09, "below_conduction_band_eV": 4.19}, {"charges": "+2/+1", "above_valence_band_eV": 1.17, "below_conduction_band_eV": 4.11}, {"charges": "+1/0", "above_valence_band_eV": 1.41, "below_conduction_band_eV": 3.86}, {"charges": "0/-1", "above_valence_band_eV": null, "below_conduction_band_eV": null}, {"charges": "-1/-3", "above_valence_band_eV": null, "below_conduction_band_eV": null}], "formation_energy_with_fermi_level_at_valence_band_top_eV": {"+3": null, "+2": null, "+1": 3.33, "0": 4.75, "-1": null, "-3": 9.07}, "formation_energy_with_fermi_level_in_mid_gap_eV": 1.16, "growth_for_these_energies": {"favours_the_defect": "most", "chemical_potentials_from_elements_at_0_K_eV": {"In": -3.47}, "in_equilibrium_with": ["O₂ gas at 1000 K and 1 bar", "solid Sr₄Nb₂O₉ from the Materials Project"]}, "opposite_growth": {"chemical_potentials_from_elements_at_0_K_eV": {"In": 0.0}, "in_equilibrium_with": ["elemental In"], "adds_to_formation_energy_eV": 3.47}, "unpaired_electrons": {"+3": 0, "+2": 1, "+1": 0, "0": 1, "-1": 0, "-3": 0}}, "ground_state": {"method": "r²SCAN", "program": "our DFT code", "energy_above_hull_meV_per_atom": 0, "magnetic_order": "none"}, "notes_on_the_results": {"notes": ["Aligned by the mean electrostatic potential, HSE06's valence-band top lies 0.75 eV below r²SCAN's, and its conduction-band bottom 0.35 eV above r²SCAN's, whose gap is 4.18 eV with the supercell's settings. Unless it is said below, a deep level stays put while those edges move, so its depth changes by that edge's shift.", "At a charge of −3, its 6 nearest O (at first 2.16 Å away) move about 0.1 Å outwards. At a charge of 0, with one unpaired electron and 88% of the atoms' spin on two O, one O atom nearby moves 1.5 Å, and then has 1 O at 1.36 Å. At a charge of +1, one O atom nearby moves 1.9 Å, and then has 2 O at 1.46 Å. At a charge of +2, with one unpaired electron and 79% of the atoms' spin on three O, one O atom nearby moves 1.9 Å, into the empty site, and then has 2 O at 1.39 Å. At a charge of +3, one O atom nearby moves 2.2 Å, into the empty site, and then has 2 O at 1.44 Å, while one other O atom moves 1.4 Å, and 4 atoms have between them formed 3 O–O bonds of 1.43 Å.", "At a charge of −1 it or the atoms near it can rearrange, but the best such structure that was found misses being stable by 0.60 eV where it comes nearest: one O atom nearby moves 1.3 Å, and then has 1 O at 1.48 Å.", "Where this defect's charge is +3, +2 or +1, an atom has left its site, or a carrier lies some way off, so the defect has no clear centre. The size correction's point charge is then put at whichever of several places, among the defect's parts, makes the correction largest. One point charge describes so extended a defect only roughly, so those energies and their levels are less sure.", "The closed shell at a charge of −1 came out unstable beside a stable open one, from whose structure it wasn't started. So a lower form or spin of it may have been missed, and its energy and levels aren't settled. With the Fermi level at the valence-band top, Nb on In's site and a distant vacancy of Nb together may cost less, so there this vacancy may turn into such a pair.", "These numbers aren't settled, and are only for information. The charges that came out stable are +3, +2, +1, 0 and −3. With the Fermi level at the valence-band top, the formation energy came out at 6.79 eV at a charge of −1. Counted from the valence-band top, the runs put the level (0/−3) at 1.44 eV.", "With the Fermi level at the valence-band top, the formation energy is 7.77 eV at a charge of −2. By these runs that charge is never stable.", "O₂ is taken as no richer than at 1000 K and 1 bar, and all else is at 0 K. With the Fermi level less than 2.25 eV below the conduction-band bottom its energy is below zero, so it would form until it had pushed the Fermi level back.", "The charge +2 is stable by only 0.04 eV, which is within this method's error, so it may not be stable at all. Only the nearest neighbours are listed, so longer bonds may be left out. In such a compound of Nb, HSE06's gap may be too wide as well as too narrow, and the levels' depths err with it. The edges' error also passes into the formation energies of charged states, and of those with a shallow or localised carrier.", "At one or more charges, the potentials at the distant atoms, on which the correction for the supercell's size is aligned, disagree among themselves. So that correction is unusually uncertain there, and the values that it's likeliest to spoil aren't given.", "The remaining notes are on the crystal's structure and ground state.", "Learned potentials relaxed some other structures of this formula and put them higher, and DFT didn't calculate them, so one may still be lower."]}, "run_times": {"this_property": ["Our DFT code, r²SCAN single point (20 atoms, 36 k-points): 15 s on 4 vCPUs (AMD EPYC).", "Our DFT code, HSE06 single point with band energies (20 atoms, 24 k-points, bands at 5 k-points): 77 s on 16 vCPUs (AMD EPYC).", "Our DFT code, r²SCAN single point with band energies (20 atoms, 64 k-points, bands at 4 k-points): 15 s on 4 vCPUs (AMD EPYC).", "Our DFT code, r²SCAN DFPT Γ-point phonons, permittivity and Born charges with their ground state (20 atoms, 36 k-points, further k-points of its own for the field's response): 1.8 min on 16 vCPUs (Intel Xeon).", "pydefect, finite-size charge corrections, 58 runs: 2 to 3 s each on 4 vCPUs, summing to 2.2 min.", "Its runs, timed or not, include those on the perfect crystal, and any on an element, but not those behind its hull of competing phases."]}}